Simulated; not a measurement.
{"formula": "CuNiS2", "space_group": "Cmc2_1", "property": "surface energy and work function", "of": {"face": "(0 0 1)", "terminations": ["half a plane of S, with Ni at 1.37 Å beneath it as cut", "half a plane of S, with S at 0.52 Å and Cu at 1.19 Å beneath it as cut"]}, "method": {"name": "r²SCAN on a slab", "program": "dft", "known_error": "In our r²SCAN tests on four faces of Fe and Ni, work functions were 0.25 to 1.0 eV too low, and Fe's mean surface energy matched measurement; other magnets' are untested."}, "notes": ["The slab was started in the crystal's magnetic order, and no other was tried at the face.", "The surface stress is rough: in our test on one face of a metal, it went from 0.8 to 1.9 N/m with the mesh and the thickness.", "The moments are sizes, for each element's outermost atoms, however deep those lie. Each is within a sphere whose radius is about 0.4 of its atom's shortest bond, so a change in that bond at the face changes the value by that alone.", "The cut leaves half of one plane on each side, and a face that ends in a whole plane can have very different values.", "The cut breaks 6.6 Cu–S (2.17 to 2.20 Å) and 6.6 Ni–S (2.22 to 2.31 Å) bonds per nm², for the two new faces together.", "The slab's two sides differ, so its energy and stress are their means, and any pair of numbers is in the order of the terminations.", "The slab is bare and stoichiometric. A learned potential (PET-OMat) chose its cut and starting positions, from which r²SCAN relaxed it, with its middle held. A reconstruction may have been missed, and no other thickness was tried."], "caution": "Some of these results are doubtful; see the notes after them.", "structure": {"cell": {"a": 3.335, "b": 13.653, "c": 5.743}, "sites": [["Cu", "4a", 0, 0.0724, 0], ["Ni", "4a", 0, 0.3342, 0.0535], ["S", "4a", 0, 0.0813, 0.3833], ["S", "4a", 0, 0.2055, 0.7923]], "relaxed_in": "r²SCAN", "starting_structure": "a calculated one from the Alexandria database", "slab": {"atoms": 64, "thickness_A": 11.5, "surface_cell": {"a": 6.67, "b": 14.05, "gamma": 103.6}}}, "values": {"mean_surface_energy_J_per_m2": 0.69, "work_function_eV": [5.47, 5.8], "mean_tensile_surface_stress_averaged_over_directions_N_per_m": 0.6, "outer_atoms_move_out_from_slab_middle_A": [{"S": {"least": -0.38, "greatest": -0.23}}, {"S": -0.32}], "moment_within_spheres_of_topmost_atoms_μB": [{"Ni": {"least": 0.03, "greatest": 0.48}}, {"Ni": {"least": 0.15, "greatest": 0.59}}], "their_moment_within_spheres_in_the_crystal_μB": [{"Ni": 0.46}, {"Ni": 0.46}]}, "ground_state": {"method": "r²SCAN", "program": "dft", "energy_above_hull_meV_per_atom": 20, "magnetic_order": "antiferromagnetic"}, "notes_on_the_results": {"notes": ["Relaxing forms new S–S bonds of 2.04 Å.", "It moves Cu atoms by up to 1.4 Å, so the values are of a face that has rearranged, and may no longer end as it was cut.", "The remaining notes are on the crystal's structure and ground state.", "DFT often gives a metal weak moments that the real one lacks, so this one's may not be real.", "The ground state's bands, in r²SCAN, touch or overlap only slightly, and that functional can close a real gap."]}, "run_times": {"this_property": ["The learned potential PET-OMat, first guess at the structure, which DFT may not use (16 atoms): 12 s on 4 vCPUs (AMD EPYC).", "The learned potential PET-OMat, screening and relaxations of candidate slabs, 4 runs: from 1.8 min (at most 114 atoms, 1 face) to 5.4 min (at most 96 atoms, 13 faces) on 16 vCPUs (AMD EPYC), summing to 12 min.", "r²SCAN relaxation in a fixed cell, 5 runs (spin-polarised, cell with vacuum): from 3.3 min (32 atoms, 42 k-points, 10 steps) to 20 min (64 atoms, 18 k-points, 6 steps) on 16 vCPUs (Intel Xeon), summing to 51 min.", "r²SCAN single point, 8 runs: from 29 s (32 atoms, 90 k-points, cell with vacuum) to 9.5 min (64 atoms, 36 k-points, spin-polarised, cell with vacuum) on 16 vCPUs, summing to 23 min.", "r²SCAN single point (96 atoms, 30 k-points, spin-polarised, cell with vacuum): 15 min on 32 vCPUs (Intel Xeon).", "Together these used 31 vCPU-hours.", "These runs were for 4 cuts of its faces together."]}}